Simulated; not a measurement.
{"formula": "Bi2(SeO3)3", "space_group": "P2_1/c", "property": "vacancy", "of": {"defect": "O vacancy", "site": ["O", "4e", 0.4127, 0.5573, 0.3395], "charge": 0}, "method": {"name": "r²SCAN supercell, relaxed in a fixed cell", "program": "dft", "known_error": "In 25 pure metals the vacancy's energy was 0.3 eV from the measured one on average and up to 1.1 eV off, and O's in twelve oxides 0.8 eV and up to 1.9; no alloy or metallic compound was checked, and of magnetic compounds only two oxides, whose O vacancies were 0.3 and 0.9 eV too high."}, "notes": ["It is in a supercell of 112 atoms that repeats every 9.5 Å.", "In the compound the chemical potential of O is at most its element's, and wherever it is lower, the vacancy costs less by as much.", "Only the neutral defect was calculated, though in a crystal with a gap a charged one may cost less.", "An element's sites are numbered in the order in which the structure lists them.", "The values leave out spin–orbit coupling.", "The remaining notes are on the crystal's structure and ground state.", "With spin–orbit coupling a gap in r²SCAN is usually too narrow, so it needn't be nearer the real one than the gap without."], "caution": "The crystal's structure or ground state is in some doubt; see the notes after the results.", "values": {"formation_energy_with_its_atom_put_in_its_element_eV": 2.17, "the_same_with_no_atom_moved_eV": 2.89, "element_as": "O₂ molecules", "change_of_net_moment_muB": 0.0}, "structure": {"cell": {"a": 13.543, "b": 4.735, "c": 15.402, "beta": 117.67}, "sites": [["Bi", "4e", 0.1534, 0.1377, 0.3439], ["Bi", "4e", 0.3313, 0.1332, 0.6887], ["Se", "4e", 0.0682, 0.7165, 0.1234], ["Se", "4e", 0.3293, 0.6224, 0.5185], ["Se", "4e", 0.4286, 0.5934, 0.8673], ["O", "4e", 0.0452, 0.6505, 0.7181], ["O", "4e", 0.057, 0.0506, 0.4326], ["O", "4e", 0.1567, 0.0551, 0.6827], ["O", "4e", 0.2131, 0.7039, 0.4109], ["O", "4e", 0.288, 0.6789, 0.6061], ["O", "4e", 0.2976, 0.0359, 0.293], ["O", "4e", 0.3179, 0.2377, 0.0102], ["O", "4e", 0.4127, 0.5573, 0.3395], ["O", "4e", 0.4892, 0.0337, 0.3003]], "relaxed_in": "r²SCAN", "starting_structure": "a measured one from the Crystallography Open Database"}, "ground_state": {"method": "r²SCAN", "program": "dft", "energy_above_hull_meV_per_atom": 0, "magnetic_order": "none"}, "notes_on_the_results": {"notes": ["Of the sites that DFT relaxed, the cheapest is O8.", "Relaxing moves the nearest atom, Se, by 0.52 Å inwards. The distances that shorten by 0.4 Å or more, to under 3.6 Å, are 1 Bi–Se from 3.53 to 2.91 Å, 1 O–Se from 3.70 to 3.30 Å and 1 O–Se from 4.09 to 3.55 Å.", "The crystal's gap in r²SCAN is 3.98 eV, and the vacancy leaves 2.0 electrons in it, about 0.9 eV above the valence band. Its empty levels lie down to about 0.1 eV under the conduction band.", "A learned potential (PET-OMat) gave DFT its first guesses. It also pushed the atoms around this vacancy to look for other minima, and the lowest that it reached in that way led DFT to the same energy as another starting structure. From the undistorted crystal, DFT reached the same energy. Also relaxed: O9, 0.14 eV higher (its largest move is Se's 0.15 Å and its highest filled level lies about 1.4 eV above the valence band); O2, 0.21 eV higher (its largest move is Bi's 0.21 Å and its highest filled level lies about 1.4 eV above the valence band); O6, 0.28 eV higher (its largest move is Se's 0.23 Å and its highest filled level lies about 1.3 eV above the valence band); O7, 0.39 eV higher; O5, 0.42 eV higher; O4, 0.51 eV higher; O1, 0.51 eV higher; O3, 0.62 eV higher.", "The remaining notes are on the crystal's structure and ground state.", "The ground state's band edges weren't searched for again with spin–orbit coupling, so its gap with that may be too wide.", "Without spin–orbit coupling, a wide gap in r²SCAN of an oxide of Bi is typically within about 10% of the measured edge of absorption."]}, "run_times": {"this_property": ["The learned potential PET-OMat, relaxations of a supercell with a vacancy (111 atoms, 9 defect positions): 3.9 min on 16 vCPUs (Intel Xeon).", "r²SCAN relaxation in a fixed cell, 14 runs (4 k-points): from 44 s (111 atoms, 7 steps) to 3.2 min (111 atoms, 20 steps) on 16 vCPUs (AMD EPYC), summing to 21 min.", "r²SCAN single point, 38 runs: from 27 s (56 atoms, 24 k-points) to 99 s (111 atoms, 12 k-points) on 16 vCPUs (AMD EPYC), summing to 40 min.", "r²SCAN single point (56 atoms, 8 k-points): 28 s on 4 vCPUs (AMD EPYC).", "Together these used 17 vCPU-hours.", "Its runs, timed or not, include those on the perfect crystal, but not any shared ones behind its element's energy."]}}